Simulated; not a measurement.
{"formula": "BaLaZn2Si2", "space_group": "P-3m1", "property": "relaxed structure and formation energy", "method": {"name": "r²SCAN", "program": "dft", "known_error": "On alloys and other crystals with few anions or none in our tests, it missed measured formation enthalpies by 0.05 eV per atom and volumes by 1.5% on average. Its competing phases and elements may have used any of our builds. Put on one zero, their energies agreed within 0.13 meV per atom in nine of ten, but about one magnetic run in fifty ended in another state."}, "notes": ["A learned potential took the relaxation's first steps, and DFT finished it. No distortion of lower symmetry was looked for, except any that an order of spins or orbitals brings, so the crystal may be unstable against one.", "The hull is built from a list of measured and predicted phases of these elements, in the same method. Most of those were relaxed by a learned potential and then loosely by DFT, which in a few left the potential's cell as it was.", "The states at the Fermi level are averaged over about 0.1 eV.", "Our list of phases has no other structure of this formula, so none was compared."], "structure": {"cell": {"a": 4.27, "c": 9.36}, "sites": [["Ba", "1a", 0, 0, 0], ["La", "1b", 0, 0, 0.5], ["Zn", "2d", "1/3", "2/3", 0.2742], ["Si", "2d", "1/3", "2/3", 0.7282]], "relaxed_in": "r²SCAN", "before_relaxation": {"source": "a calculated one from the Open Quantum Materials Database", "space_group": "P-3m1", "cell": {"a": 4.293, "c": 9.224}, "sites": [["Ba", "1a", 0, 0, 0], ["La", "1b", 0, 0, 0.5], ["Zn", "2d", "1/3", "2/3", 0.2704], ["Si", "2d", "1/3", "2/3", 0.7259]]}}, "values": {"formation_energy_eV_per_atom": -0.597, "energy_above_hull_meV_per_atom": 0, "cohesive_energy_eV_per_atom": 3.64, "band_gap_eV": 0.0, "states_at_fermi_level_per_eV_per_atom": 0.57, "unenhanced_sommerfeld_coefficient_mJ_per_K2_per_mol_of_atoms": 1.35, "density_g_per_cm3": 5.2, "volume_Å3_per_atom": 24.63, "magnetic_order": "none", "dimensions_of_bonding": 3, "is_polar": false, "nearest_neighbours_Å": {"Zn–Si": 2.47, "La–Zn": 3.25, "Ba–Si": 3.54}, "neighbours": {"Ba": "6 Si at 3.54 Å, 6 Zn at 3.56 Å and 6 Ba at 4.27 Å", "La": "6 Zn at 3.25 Å and 6 Si at 3.26 Å", "Zn": "3 Si at 2.47 Å, 3 La at 3.25 Å and 3 Ba at 3.56 Å", "Si": "3 Zn at 2.47 Å, 3 La at 3.26 Å and 3 Ba at 3.54 Å"}, "lowest_mixture_of_other_formulas": [{"formula": "BaZnSi", "space_group": "P6_3/mmc", "share_of_atoms": 0.5, "formation_energy_eV_per_atom": -0.468, "structure_is_from": "the Materials Project"}, {"formula": "LaZnSi", "space_group": "P6_3/mmc", "share_of_atoms": 0.5, "formation_energy_eV_per_atom": -0.723, "structure_is_by_analogy": true}], "energy_above_that_mixture_meV_per_atom": -1}, "notes_on_the_results": {"notes": ["The formation energy is relative to bcc Ba, double hcp La, hcp Zn and diamond Si.", "The relaxed crystal is itself among the listed phases, one from Alexandria.", "No lower state came from starting with parallel or opposed spins."]}, "run_times": {"relaxation_and_ground_state": ["The learned potential PET-MAD, first guess at the structure, which DFT may not use (6 atoms): 14 s on 4 vCPUs (AMD EPYC).", "r²SCAN single point, 9 runs (6 atoms): from 7 s (405 k-points, light settings) to 14 s (405 k-points, spin-polarised, light settings) on 4 vCPUs (AMD EPYC), summing to 96 s.", "r²SCAN single point, 3 runs (12 atoms, spin-polarised, light settings): from 8 s (225 k-points) to 13 s (288 k-points) on 16 vCPUs (AMD EPYC), summing to 34 s.", "r²SCAN relaxation (6 atoms, 300 k-points, 5 steps): 12 s on 4 vCPUs (AMD EPYC).", "r²SCAN single point with band energies (6 atoms, 405 k-points, bands at 191 k-points): 15 s on 4 vCPUs (AMD EPYC).", "Together these used 18 vCPU-minutes."]}}